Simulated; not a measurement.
{"material": "amorphous Sb₁₇Te₈₃", "family": "chalcogenide glasses", "design": {"Ge": 0, "As": 0, "Sb": 17, "Si": 0, "Ga": 0, "chalcogens": {"Te": 100}}, "nominal_atomic_percent": {"Sb": 17, "Te": 83.0}, "method": "One small cell of this glass, which a learned potential quenched from the melt. r²SCAN-D3 in the DFT code relaxed the atoms without spin, in a cell whose volume the potential had set, and HSE06 was run on the result. A gap lies between a cell's highest filled and lowest empty levels at Γ. The gap without tail states leaves about four orbitals per hundred atoms out of each band. The formation energy is from the elements' crystals, with no correction. The quench is many orders of magnitude faster than any real melt's, and the glass has no hydrogen or pores, so a deposited film may be denser or lighter. This composition may crystallise or unmix when it is really melted. In tests r²SCAN-D3 lowered the potential's resting cells by 20 to 75 meV/atom, so the potential's structures are approximate. No glass with Sb and without Ge was compared with measurements. In such selenides this potential has given Sb four Se at 2.72 Å, where measured Ge–Ga–Sb–Se glasses have three at 2.58 Å, so this network may be its artefact.", "check_against_measurements": "None of these values has been checked against measurements.", "atoms_in_the_cell": {"Sb": 14, "Te": 68}, "shows_crystalline_order": false, "formation_energy_ev_per_atom": 0.061, "r2scan_gap_ev": 0.221, "r2scan_gap_without_tail_states_ev": 0.754, "hse06_gap_ev": 0.319, "hse06_gap_without_tail_states_ev": 0.999, "relaxation": {"converged": true, "steps": 13, "energy_change_ev": -4.384, "largest_force_left_ev_per_angstrom": 0.059}, "structure_from_the_learned_potential": {"cubic_cell_side_angstrom": 14.167, "positions_angstrom": {"Sb": [[12.169, 5.487, 4.295], [6.271, 12.026, 3.896], [9.268, 3.291, 8.17], [0.485, 11.407, 0.73], [12.105, 5.408, 13.882], [5.813, 8.765, 1.448], [2.924, 8.212, 9.915], [6.606, 5.226, 13.909], [11.142, 1.82, 2.642], [4.826, 3.24, 6.979], [2.194, 4.933, 0.419], [13.908, 3.163, 7.64], [2.686, 1.266, 9.899], [2.956, 6.172, 4.528]], "Te": [[9.766, 2.339, 12.295], [1.14, 4.214, 9.994], [0.37, 13.0, 12.472], [3.469, 3.545, 3.536], [12.719, 9.263, 13.364], [2.129, 1.451, 7.069], [7.24, 11.278, 7.859], [3.673, 11.623, 12.235], [6.335, 10.852, 12.552], [7.863, 13.096, 13.801], [1.72, 7.228, 2.239], [8.207, 7.616, 13.359], [0.479, 6.386, 12.803], [5.006, 12.899, 1.504], [13.089, 14.024, 3.371], [4.623, 13.605, 5.689], [11.283, 2.991, 5.351], [10.318, 10.764, 13.148], [13.469, 3.967, 1.961], [4.127, 12.881, 9.358], [0.119, 10.347, 10.629], [11.597, 4.873, 8.98], [3.134, 5.667, 8.576], [6.007, 6.104, 2.436], [13.74, 1.277, 13.72], [3.286, 9.5, 7.436], [10.946, 0.245, 13.887], [8.634, 0.268, 2.931], [12.145, 10.388, 4.497], [10.511, 11.448, 10.472], [8.824, 9.535, 9.431], [5.304, 2.336, 0.54], [10.111, 13.984, 6.377], [2.362, 13.338, 2.318], [6.874, 13.687, 9.659], [12.454, 8.786, 7.315], [9.327, 11.282, 5.878], [0.513, 5.715, 6.017], [5.682, 8.45, 10.674], [11.679, 7.729, 1.384], [9.386, 5.907, 3.012], [7.187, 4.927, 6.201], [6.386, 0.942, 12.451], [13.42, 7.731, 9.756], [9.451, 3.927, 0.819], [5.579, 8.222, 6.264], [2.661, 2.073, 13.607], [12.582, 3.251, 11.507], [6.715, 6.603, 8.543], [2.612, 9.707, 14.083], [8.318, 9.959, 2.193], [1.033, 2.277, 4.041], [4.467, 9.736, 3.847], [7.301, 2.455, 3.962], [6.915, 1.105, 6.465], [8.938, 8.446, 4.556], [5.125, 2.763, 9.794], [0.69, 9.912, 3.956], [9.935, 6.494, 11.481], [1.043, 11.523, 8.138], [12.702, 13.041, 7.275], [10.551, 6.813, 6.826], [13.001, 0.754, 9.33], [7.915, 4.55, 10.522], [4.124, 6.18, 12.858], [11.462, 12.014, 2.237], [9.857, 0.837, 9.684], [1.808, 12.323, 5.04]]}}, "structure_relaxed_by_dft": {"cubic_cell_side_angstrom": 14.167, "positions_angstrom": {"Sb": [[12.292, 5.83, 4.55], [6.436, 12.041, 3.697], [9.309, 3.109, 8.425], [0.56, 11.461, 0.905], [11.87, 5.369, 13.777], [5.456, 8.932, 1.314], [2.882, 8.102, 9.589], [6.362, 5.406, 13.881], [11.172, 1.858, 2.275], [5.169, 3.299, 6.84], [2.015, 5.242, 0.543], [0.09, 3.153, 7.606], [2.407, 1.071, 9.833], [2.897, 5.604, 4.676]], "Te": [[10.062, 2.293, 12.438], [1.277, 4.177, 10.069], [0.625, 12.904, 12.573], [2.912, 2.948, 3.651], [12.604, 9.468, 13.38], [2.479, 1.558, 7.054], [7.11, 10.939, 7.917], [3.599, 11.588, 12.154], [6.366, 10.969, 12.027], [7.508, 13.001, 13.872], [1.746, 7.19, 2.65], [8.181, 7.559, 13.309], [0.14, 6.681, 13.062], [4.971, 12.656, 1.269], [12.932, 14.008, 3.368], [4.751, 13.437, 5.611], [11.406, 3.235, 5.17], [10.412, 11.092, 12.64], [13.473, 3.774, 1.535], [3.825, 12.753, 9.344], [14.13, 10.198, 10.902], [11.619, 4.751, 9.107], [3.583, 5.414, 8.925], [5.779, 6.284, 2.328], [0.309, 1.374, 13.89], [3.322, 9.242, 7.072], [11.442, 0.366, 13.968], [8.862, 0.166, 3.049], [12.013, 10.166, 4.274], [10.751, 11.006, 9.934], [8.801, 9.143, 9.228], [4.974, 2.262, 1.225], [10.216, 0.095, 6.959], [2.377, 13.423, 2.335], [6.435, 14.091, 9.562], [12.712, 8.925, 7.397], [8.987, 11.56, 6.0], [0.568, 5.765, 6.386], [5.568, 8.442, 10.484], [11.248, 7.592, 1.347], [9.481, 6.08, 2.999], [7.617, 4.906, 6.227], [6.909, 1.482, 13.338], [13.519, 7.656, 9.756], [9.085, 3.917, 1.224], [5.584, 7.916, 5.941], [2.956, 2.335, 13.334], [12.657, 3.322, 11.382], [6.668, 6.673, 8.323], [2.513, 9.638, 0.084], [8.173, 9.954, 1.873], [0.011, 2.476, 4.412], [4.493, 9.905, 3.804], [7.457, 2.585, 3.501], [6.862, 1.124, 6.066], [8.83, 8.943, 4.399], [5.489, 2.517, 9.69], [0.613, 10.112, 4.062], [9.892, 6.519, 11.247], [0.951, 11.091, 8.264], [12.94, 12.934, 7.512], [10.721, 6.995, 6.704], [13.509, 0.559, 9.572], [8.039, 4.415, 10.729], [3.907, 6.558, 12.924], [11.098, 12.006, 2.34], [9.869, 0.579, 9.758], [1.787, 12.533, 4.914]]}}, "run_times": ["a learned potential's quench at 0.5 K/ps in LAMMPS, 4 melts to a run, 4 runs (400 atoms): 4,263 to 4,365 s each on 4 vCPUs (AMD EPYC).", "a learned potential's quench of 6 small cells in LAMMPS (81 atoms): 247 s on 4 vCPUs (AMD EPYC).", "r²SCAN-D3 relaxation, 6 runs (81 to 82 atoms): 382 to 2,061 s each on 16 vCPUs (Intel Xeon).", "r²SCAN-D3 single point, 6 runs (81 to 82 atoms): 47 to 91 s each on 16 vCPUs (Intel Xeon).", "HSE06 single point, 6 runs (81 to 82 atoms): 503 to 1,131 s each on 16 vCPUs (Intel Xeon)."]}